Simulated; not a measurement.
{"material": "amorphous Mg₀.₉Hf₀.₁O₁.₁ on monolayer WSe₂", "family": "amorphous insulators on monolayer channels", "design": {"channel": "WSe2", "host": "Mg", "guest": "Hf", "share": 0.1, "nitrogen": 0}, "what": "one cell of amorphous Mg₀.₉Hf₀.₁O₁.₁", "formula": "Hf6Mg54O66", "method": "Quenched from the melt with the learned potential PET-MAD, which also gave the vibrations, and relaxed with its cell in r²SCAN (our DFT code). The gap with vibrations is from one snapshot, so its difference from the gap at rest is noisy. A gap is at Γ. It passes over one filled level for every 20 anions, and up to as many empty ones that are spread over fewer than ten atoms. The optical permittivity is from r²SCAN in VASP.", "check_against_measurements": {"summary": "This method failed its check, against 20 barriers for holes by photoemission on MoS₂ and WS₂ of one or more layers. A change of insulator was 1.31 eV off (root mean square), where 0.5 was allowed and predicting no change gives 1.28. The values were 1.0 eV off, and the worst, one each of TiO₂ and ZnO, 2.5 eV. Three changes of channel on silica were 0.95 eV off, against 0.57. Six conduction edges by internal photoemission were from 0.4 eV too low to 1.4 eV too high. These figures are from before hydrogen was tethered to the anions in the melt. The channel's gap, which the barrier for electrons subtracts, is unchecked, as are the density, the permittivity and the bonds.", "properties": {}}, "caveats": ["By our own rule, a cell is partly crystallised if its cations' strongest Bragg peak is over half a perfect crystal's. Glassy ones have 0.15 to 0.4 of it, and some lie between.", "The hybrid's gaps of these glasses can miss those of real films by about 2 eV either way. Silica's is 9.9 eV against a measured 8.9 (Afanas'ev and Stesmans, 2000)."], "quench_ps": 13.8, "partly_crystallised": false, "density_g_cm3": 3.86, "optical_permittivity_zz": 3.04, "gap_ev": {"r2scan": 3.611, "hse06": 4.562, "dielectric_dependent_pbe0": 6.04, "dielectric_dependent_pbe0_with_vibrations": 5.841}, "cations": {"Hf": {"anions_around": 5.667, "median_bond_angstrom": 2.078}, "Mg": {"anions_around": 4.611, "median_bond_angstrom": 2.02}}, "largest_force_left_ev_angstrom": 0.045, "structure_from_learned_potential": {"lattice_angstrom": [[11.407, 0.0, 0.0], [0.0, 11.407, 0.0], [0.0, 0.0, 11.407]], "sites_fractional": [["O", 0.1165, 0.1905, 0.487], ["Mg", 0.3582, 0.5315, 0.6943], ["O", 0.9134, 0.9184, 0.8957], ["Mg", 0.3517, 0.8088, 0.0381], ["O", 0.3484, 0.7341, 0.6235], ["O", 0.8334, 0.051, 0.1168], ["O", 0.0033, 0.7139, 0.9596], ["O", 0.7551, 0.3551, 0.7292], ["Mg", 0.8519, 0.9848, 0.7501], ["Mg", 0.3955, 0.0548, 0.0367], ["O", 0.0582, 0.3326, 0.6895], ["O", 0.9368, 0.1453, 0.8059], ["O", 0.3338, 0.9413, 0.1599], ["O", 0.5132, 0.5319, 0.7946], ["Mg", 0.7652, 0.0899, 0.3784], ["O", 0.7656, 0.4505, 0.3857], ["Mg", 0.8809, 0.7904, 0.2834], ["O", 0.4351, 0.0634, 0.3538], ["Mg", 0.262, 0.1194, 0.5584], ["Mg", 0.1719, 0.1947, 0.1031], ["Hf", 0.8098, 0.2362, 0.1497], ["Mg", 0.7131, 0.2351, 0.6087], ["Mg", 0.3554, 0.789, 0.7837], ["Mg", 0.4433, 0.3809, 0.4765], ["Mg", 0.6418, 0.7075, 0.1319], ["Mg", 0.4592, 0.8986, 0.2782], ["O", 0.3807, 0.7671, 0.3669], ["Mg", 0.8974, 0.3475, 0.3906], ["Mg", 0.344, 0.3062, 0.9477], ["Mg", 0.9461, 0.5809, 0.8642], ["O", 0.7856, 0.8663, 0.6474], ["O", 0.2349, 0.964, 0.4841], ["O", 0.017, 0.6375, 0.3015], ["O", 0.3995, 0.4335, 0.0521], ["Mg", 0.321, 0.6276, 0.4734], ["O", 0.0533, 0.4231, 0.4247], ["O", 0.1653, 0.2963, 0.9505], ["O", 0.6721, 0.0922, 0.5224], ["O", 0.4316, 0.181, 0.8558], ["Mg", 0.4096, 0.2724, 0.7011], ["Mg", 0.1727, 0.6295, 0.9589], ["O", 0.8293, 0.685, 0.1457], ["O", 0.6692, 0.1488, 0.2391], ["O", 0.2932, 0.5283, 0.3072], ["Mg", 0.2676, 0.0243, 0.326], ["Mg", 0.9028, 0.4043, 0.6476], ["Mg", 0.6086, 0.4513, 0.6724], ["Mg", 0.1567, 0.9324, 0.1378], ["O", 0.4826, 0.3401, 0.3129], ["Mg", 0.8933, 0.8727, 0.5142], ["O", 0.458, 0.6935, 0.0979], ["O", 0.6741, 0.6104, 0.6374], ["O", 0.6816, 0.8361, 0.0046], ["Mg", 0.6507, 0.6436, 0.8174], ["O", 0.5959, 0.6135, 0.2875], ["Mg", 0.6402, 0.9468, 0.6144], ["O", 0.3229, 0.2823, 0.5478], ["O", 0.1861, 0.7967, 0.033], ["Mg", 0.6216, 0.4415, 0.2891], ["Mg", 0.0006, 0.6211, 0.4723], ["O", 0.8135, 0.677, 0.832], ["Mg", 0.5261, 0.6952, 0.6114], ["Mg", 0.5063, 0.1294, 0.5022], ["Mg", 0.4248, 0.6398, 0.2595], ["O", 0.3915, 0.9261, 0.9003], ["O", 0.2122, 0.5415, 0.5816], ["Mg", 0.1068, 0.1619, 0.8607], ["O", 0.1084, 0.5665, 0.8122], ["Hf", 0.0812, 0.8645, 0.9059], ["O", 0.976, 0.9978, 0.6148], ["O", 0.4592, 0.5349, 0.5472], ["O", 0.9025, 0.1924, 0.3064], ["O", 0.5633, 0.0417, 0.0221], ["O", 0.6197, 0.8596, 0.2399], ["O", 0.1857, 0.1063, 0.7184], ["Mg", 0.7324, 0.4413, 0.9972], ["O", 0.9025, 0.5606, 0.5973], ["O", 0.7237, 0.2591, 0.9762], ["O", 0.9621, 0.2245, 0.0495], ["Mg", 0.8499, 0.2865, 0.8628], ["Mg", 0.1568, 0.4053, 0.8072], ["Mg", 0.8334, 0.5307, 0.2323], ["O", 0.8765, 0.2571, 0.5473], ["Hf", 0.1158, 0.4897, 0.2682], ["O", 0.8984, 0.4362, 0.9339], ["O", 0.8615, 0.9488, 0.3647], ["O", 0.4188, 0.0451, 0.6247], ["O", 0.1127, 0.5428, 0.0938], ["Mg", 0.3842, 0.8747, 0.5152], ["Mg", 0.7588, 0.5734, 0.4946], ["Hf", 0.0112, 0.1679, 0.6218], ["O", 0.5575, 0.8358, 0.5149], ["Mg", 0.6796, 0.9846, 0.1394], ["Hf", 0.4609, 0.5654, 0.9658], ["Mg", 0.1397, 0.6686, 0.674], ["Mg", 0.1239, 0.9057, 0.6022], ["O", 0.1173, 0.0304, 0.98], ["O", 0.727, 0.4007, 0.1607], ["O", 0.6673, 0.0321, 0.7923], ["Mg", 0.8374, 0.7711, 0.9756], ["Mg", 0.0225, 0.3891, 0.0487], ["Mg", 0.9552, 0.0192, 0.2414], ["O", 0.1776, 0.3235, 0.222], ["Mg", 0.0804, 0.2222, 0.3245], ["O", 0.9538, 0.4076, 0.213], ["O", 0.8086, 0.7218, 0.4276], ["Mg", 0.4994, 0.1823, 0.2402], ["Mg", 0.3447, 0.0497, 0.7784], ["O", 0.1728, 0.8335, 0.7609], ["Hf", 0.5831, 0.9136, 0.8905], ["Mg", 0.6017, 0.1662, 0.9053], ["O", 0.3581, 0.2025, 0.1117], ["O", 0.3236, 0.3919, 0.7889], ["Mg", 0.9299, 0.0675, 0.9821], ["Mg", 0.0222, 0.698, 0.1326], ["O", 0.0363, 0.7622, 0.5641], ["O", 0.5513, 0.2993, 0.5974], ["Mg", 0.1694, 0.3753, 0.5455], ["Mg", 0.6419, 0.7646, 0.3812], ["Mg", 0.3456, 0.3722, 0.2065], ["O", 0.3306, 0.6654, 0.8986], ["O", 0.5425, 0.782, 0.7804], ["O", 0.6359, 0.5812, 0.9868], ["Mg", 0.8254, 0.7027, 0.667], ["O", 0.129, 0.0785, 0.2357], ["O", 0.0061, 0.8644, 0.1803]]}, "structure_after_r2scan": {"lattice_angstrom": [[11.452, -0.016, -0.045], [-0.016, 11.407, 0.112], [-0.045, 0.112, 11.327]], "sites_fractional": [["O", 0.1158, 0.1772, 0.4871], ["Mg", 0.3672, 0.5453, 0.7158], ["O", 0.9157, 0.9178, 0.8946], ["Mg", 0.3555, 0.819, 0.0471], ["O", 0.3418, 0.7255, 0.6302], ["O", 0.8345, 0.0511, 0.1163], ["O", 0.0072, 0.7151, 0.9589], ["O", 0.7529, 0.3496, 0.7325], ["Mg", 0.849, 0.9837, 0.7483], ["Mg", 0.3994, 0.059, 0.0363], ["O", 0.0602, 0.3321, 0.6893], ["O", 0.9362, 0.1448, 0.8048], ["O", 0.335, 0.9464, 0.1638], ["O", 0.5237, 0.5248, 0.8015], ["Mg", 0.7642, 0.0887, 0.378], ["O", 0.7663, 0.4481, 0.3832], ["Mg", 0.8856, 0.7868, 0.2876], ["O", 0.4321, 0.0667, 0.3586], ["Mg", 0.261, 0.1163, 0.5602], ["Mg", 0.1795, 0.1938, 0.1045], ["Hf", 0.8098, 0.2382, 0.1477], ["Mg", 0.7111, 0.2295, 0.6129], ["Mg", 0.3577, 0.7935, 0.786], ["Mg", 0.4404, 0.3828, 0.4762], ["Mg", 0.6444, 0.7101, 0.1329], ["Mg", 0.459, 0.902, 0.2877], ["O", 0.3738, 0.7656, 0.3675], ["Mg", 0.8945, 0.3421, 0.3931], ["Mg", 0.3449, 0.31, 0.9479], ["Mg", 0.9517, 0.5846, 0.8604], ["O", 0.7804, 0.8646, 0.648], ["O", 0.2326, 0.96, 0.4864], ["O", 0.0165, 0.6293, 0.3075], ["O", 0.4038, 0.4348, 0.0523], ["Mg", 0.3138, 0.6252, 0.4708], ["O", 0.0575, 0.3948, 0.414], ["O", 0.1667, 0.2972, 0.9516], ["O", 0.6686, 0.0908, 0.5217], ["O", 0.429, 0.1841, 0.8555], ["Mg", 0.4053, 0.2803, 0.7011], ["Mg", 0.1782, 0.6307, 0.9583], ["O", 0.8319, 0.6859, 0.1476], ["O", 0.6684, 0.1484, 0.2369], ["O", 0.2958, 0.5246, 0.3061], ["Mg", 0.2649, 0.0273, 0.3287], ["Mg", 0.9, 0.3997, 0.6532], ["Mg", 0.6128, 0.4475, 0.6758], ["Mg", 0.1582, 0.9328, 0.1389], ["O", 0.4846, 0.3409, 0.3143], ["Mg", 0.8878, 0.874, 0.515], ["O", 0.4561, 0.6952, 0.0965], ["O", 0.6725, 0.6078, 0.6315], ["O", 0.6845, 0.8367, 0.002], ["Mg", 0.6536, 0.647, 0.8138], ["O", 0.5944, 0.6145, 0.2897], ["Mg", 0.6352, 0.9425, 0.6129], ["O", 0.3197, 0.2819, 0.5472], ["O", 0.1931, 0.7969, 0.031], ["Mg", 0.6229, 0.4424, 0.2857], ["Mg", 0.0203, 0.6158, 0.4848], ["O", 0.8165, 0.6761, 0.8274], ["Mg", 0.5241, 0.6914, 0.6051], ["Mg", 0.5034, 0.1306, 0.5077], ["Mg", 0.4247, 0.6414, 0.2612], ["O", 0.3937, 0.9264, 0.9028], ["O", 0.1785, 0.5561, 0.5521], ["Mg", 0.105, 0.1654, 0.8613], ["O", 0.1134, 0.5702, 0.8085], ["Hf", 0.0836, 0.8675, 0.906], ["O", 0.97, 0.9987, 0.6152], ["O", 0.446, 0.5331, 0.5544], ["O", 0.9009, 0.1907, 0.3062], ["O", 0.565, 0.042, 0.0185], ["O", 0.6143, 0.8607, 0.238], ["O", 0.1849, 0.1065, 0.7216], ["Mg", 0.7346, 0.4449, 0.9913], ["O", 0.9024, 0.5534, 0.5925], ["O", 0.7197, 0.2622, 0.9761], ["O", 0.9544, 0.2275, 0.0375], ["Mg", 0.8528, 0.2832, 0.8705], ["Mg", 0.155, 0.4076, 0.8082], ["Mg", 0.838, 0.5272, 0.2297], ["O", 0.8732, 0.2548, 0.5506], ["Hf", 0.118, 0.4857, 0.2684], ["O", 0.9015, 0.4388, 0.9283], ["O", 0.859, 0.9474, 0.3624], ["O", 0.4164, 0.0368, 0.6278], ["O", 0.1152, 0.5428, 0.0937], ["Mg", 0.378, 0.8711, 0.519], ["Mg", 0.7631, 0.5715, 0.4896], ["Hf", 0.0109, 0.1671, 0.6215], ["O", 0.5508, 0.8353, 0.5101], ["Mg", 0.6804, 0.987, 0.1401], ["Hf", 0.467, 0.5685, 0.9695], ["Mg", 0.1489, 0.6771, 0.6733], ["Mg", 0.1163, 0.9091, 0.6023], ["O", 0.1187, 0.0315, 0.9818], ["O", 0.7274, 0.4028, 0.1573], ["O", 0.6681, 0.0353, 0.7898], ["Mg", 0.8392, 0.7695, 0.9727], ["Mg", 0.0245, 0.3884, 0.0469], ["Mg", 0.9563, 0.0186, 0.2423], ["O", 0.1803, 0.323, 0.2165], ["Mg", 0.0792, 0.2273, 0.3261], ["O", 0.9542, 0.4045, 0.2069], ["O", 0.8045, 0.7258, 0.431], ["Mg", 0.5004, 0.1843, 0.243], ["Mg", 0.3425, 0.0513, 0.781], ["O", 0.1758, 0.839, 0.7623], ["Hf", 0.5849, 0.9161, 0.8894], ["Mg", 0.6017, 0.1692, 0.9013], ["O", 0.3618, 0.2038, 0.1119], ["O", 0.3196, 0.3968, 0.7858], ["Mg", 0.9294, 0.0659, 0.9805], ["Mg", 0.0237, 0.6962, 0.1344], ["O", 0.0266, 0.7649, 0.5735], ["O", 0.5495, 0.2976, 0.5989], ["Mg", 0.1683, 0.3775, 0.5461], ["Mg", 0.6432, 0.7661, 0.381], ["Mg", 0.3473, 0.3735, 0.2065], ["O", 0.3347, 0.6526, 0.8837], ["O", 0.5422, 0.7847, 0.7776], ["O", 0.6409, 0.5886, 0.9903], ["Mg", 0.829, 0.7004, 0.6589], ["O", 0.1284, 0.0802, 0.235], ["O", 0.0115, 0.8619, 0.1848]]}, "run_times": ["r²SCAN and HSE06 on the channel in our DFT code, 2 runs (3 to 12 atoms): 24 to 45 s each on 16 vCPUs (AMD EPYC, Intel Xeon).", "melt, quench and vibrations of the glass with PET-MAD, 6 runs (126 atoms): 3,063 to 3,180 s each on 4 vCPUs (AMD EPYC).", "r²SCAN relaxation of the glass in our DFT code, 6 runs (126 atoms): 109 to 370 s each on 16 vCPUs (AMD EPYC, Intel Xeon).", "levels of the glass in our DFT code, once with HSE06 and twice with dielectric-dependent PBE0, 6 runs (126 atoms): 371 to 721 s each on 16 vCPUs (AMD EPYC).", "melt and quench of the film with PET-MAD, 16 runs (161 atoms): 1,849 to 4,138 s each on 4 vCPUs (AMD EPYC, Intel Xeon).", "relaxation of the sheet on the film with PET-MAD and D3, 16 runs (197 atoms): 452 to 980 s each on 4 vCPUs (AMD EPYC).", "r²SCAN+rVV10 relaxation of the stack in our DFT code, 16 runs (197 atoms): 108 to 332 s each on 16 vCPUs (AMD EPYC, Intel Xeon)."]}